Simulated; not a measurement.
{"material": "amorphous Lu₀.₈Si₀.₂O₁.₆ on GaN", "family": "amorphous insulators on GaN and silicon carbide", "design": {"channel": "GaN", "host": "Lu", "guest": "Si", "share": 0.2, "nitrogen": 0}, "what": "one periodic stack of amorphous Lu₀.₈Si₀.₂O₁.₆ and GaN(0001), with two interfaces", "formula": "Ga120Lu32H18N120O73Si8", "method": "Quenched from the melt with the learned potential PET-MAD, and partly relaxed in r²SCAN with the channel's inner planes held. The barriers use this stack's line-up, HSE06 edges for the channel, and dielectric-dependent PBE0 edges for the vibrating glass. The channel is two mirrored halves, whose backs are capped with hydrogen and face each other across a gap.", "check_against_measurements": {"summary": "Barriers for holes were compared with 18 photoemission values from three groups, mostly of simple oxides on GaN. A change of insulator within one group's values was 0.63 eV off, against 1.03 eV for predicting no change, but among the metal oxides alone it was hardly better than predicting no change. Barriers for electrons failed the same check (1.6 eV off, no better than no change), and oxynitrides, the interface's own dipole and the other properties are unchecked.", "properties": {"barrier for holes": {"bar": "missed, with an error in a change of 0.63 eV, where 0.5 was allowed and predicting no change gives 1.03", "least_change_taken_as_resolved": "0.65 eV"}}, "failed": {"barrier for electrons": "an error in a change of 1.63 eV, against a bar of 0.50 and 1.60 for predicting no change"}}, "known_limit": "Against 12 measured cases on GaN and SiC, ten of this method's conduction edges were within about 0.8 eV, as often high as low. MgO's was about 3 eV too low, and that of an oxide of Al and Ti 1.5 eV too high. So a change in the barrier for electrons between insulators was no better than predicting none.", "caveats": ["By our own rule, a cell is partly crystallised if its cations' strongest Bragg peak is over half a perfect crystal's. Glassy ones have 0.15 to 0.4 of it, and some lie between.", "The hybrid's gaps of these glasses can miss those of real films by about 2 eV either way. Silica's is 9.9 eV against a measured 8.9 (Afanas'ev and Stesmans, 2000), and MgO's barriers on GaN are 2.3 eV for holes and 0.1 for electrons, against a measured 1.2 and 2.8 (Supardan and colleagues, 2019)."], "quench_ps": 13.8, "partly_crystallised": false, "strongest_bragg_peak_of_the_cations": 0.215, "barriers_ev": {"electrons": 1.566, "holes": 1.372}, "r2scan_gap_at_one_k_point_ev": 1.973, "largest_force_left_ev_angstrom": 0.043, "structure_from_learned_potential": {"lattice_angstrom": [[9.567, 5.524, 0.0], [-9.567, 5.524, 0.0], [0.0, 0.0, 45.12]], "sites_fractional": [["Ga", 0.0162, 0.5049, 0.6239], ["Ga", 0.1718, 0.837, 0.6171], ["Ga", 0.0026, 0.9983, 0.624], ["Ga", 0.1617, 0.3272, 0.6245], ["Ga", 0.3421, 0.6777, 0.6177], ["Ga", 0.3378, 0.1654, 0.6237], ["Ga", 0.4903, 0.4934, 0.6225], ["Ga", 0.6702, 0.8275, 0.6265], ["Ga", 0.5078, 0.0039, 0.622], ["Ga", 0.6722, 0.3466, 0.6213], ["Ga", 0.8436, 0.6683, 0.619], ["Ga", 0.8317, 0.1617, 0.623], ["N", 0.171, 0.6703, 0.6057], ["N", 0.3403, 0.0033, 0.6068], ["N", 0.168, 0.1643, 0.6097], ["N", 0.3271, 0.4979, 0.6082], ["N", 0.5162, 0.8418, 0.6069], ["N", 0.4981, 0.3335, 0.6072], ["N", 0.667, 0.6596, 0.6094], ["N", 0.8354, 0.9948, 0.6095], ["N", 0.6715, 0.1749, 0.6085], ["N", 0.8471, 0.5033, 0.6076], ["N", 0.0037, 0.8382, 0.6062], ["N", 0.9996, 0.3296, 0.6086], ["Ga", 0.166, 0.6659, 0.5632], ["Ga", 0.3354, 0.0018, 0.5639], ["Ga", 0.1668, 0.1663, 0.5654], ["Ga", 0.3319, 0.4985, 0.5645], ["Ga", 0.5037, 0.8358, 0.5641], ["Ga", 0.4994, 0.3332, 0.5644], ["Ga", 0.6658, 0.666, 0.5651], ["Ga", 0.8332, 0.9986, 0.5655], ["Ga", 0.6677, 0.1679, 0.5649], ["Ga", 0.8356, 0.4997, 0.5643], ["Ga", 0.0002, 0.8349, 0.5633], ["Ga", 1.0, 0.3327, 0.5652], ["N", 0.0, 0.5, 0.5501], ["N", 0.1667, 0.8333, 0.5501], ["N", 0.0, 0.0, 0.5501], ["N", 0.1667, 0.3333, 0.5501], ["N", 0.3333, 0.6667, 0.5501], ["N", 0.3333, 0.1667, 0.5501], ["N", 0.5, 0.5, 0.5501], ["N", 0.6667, 0.8333, 0.5501], ["N", 0.5, 0.0, 0.5501], ["N", 0.6667, 0.3333, 0.5501], ["N", 0.8333, 0.6667, 0.5501], ["N", 0.8333, 0.1667, 0.5501], ["Ga", 0.0, 0.5, 0.5067], ["Ga", 0.1667, 0.8333, 0.5067], ["Ga", 0.0, 0.0, 0.5067], ["Ga", 0.1667, 0.3333, 0.5067], ["Ga", 0.3333, 0.6667, 0.5067], ["Ga", 0.3333, 0.1667, 0.5067], ["Ga", 0.5, 0.5, 0.5067], ["Ga", 0.6667, 0.8333, 0.5067], ["Ga", 0.5, 0.0, 0.5067], ["Ga", 0.6667, 0.3333, 0.5067], ["Ga", 0.8333, 0.6667, 0.5067], ["Ga", 0.8333, 0.1667, 0.5067], ["N", 0.1667, 0.6667, 0.4925], ["N", 0.3333, 1.0, 0.4925], ["N", 0.1667, 0.1667, 0.4925], ["N", 0.3333, 0.5, 0.4925], ["N", 0.5, 0.8333, 0.4925], ["N", 0.5, 0.3333, 0.4925], ["N", 0.6667, 0.6667, 0.4925], ["N", 0.8333, 1.0, 0.4925], ["N", 0.6667, 0.1667, 0.4925], ["N", 0.8333, 0.5, 0.4925], ["N", 0.0, 0.8333, 0.4925], ["N", 1.0, 0.3333, 0.4925], ["Ga", 0.1667, 0.6667, 0.4492], ["Ga", 0.3333, 1.0, 0.4492], ["Ga", 0.1667, 0.1667, 0.4492], ["Ga", 0.3333, 0.5, 0.4492], ["Ga", 0.5, 0.8333, 0.4492], ["Ga", 0.5, 0.3333, 0.4492], ["Ga", 0.6667, 0.6667, 0.4492], ["Ga", 0.8333, 1.0, 0.4492], ["Ga", 0.6667, 0.1667, 0.4492], ["Ga", 0.8333, 0.5, 0.4492], ["Ga", 0.0, 0.8333, 0.4492], ["Ga", 1.0, 0.3333, 0.4492], ["N", 0.0, 0.5, 0.435], ["N", 0.1667, 0.8333, 0.435], ["N", 0.0, 0.0, 0.435], ["N", 0.1667, 0.3333, 0.435], ["N", 0.3333, 0.6667, 0.435], ["N", 0.3333, 0.1667, 0.435], ["N", 0.5, 0.5, 0.435], ["N", 0.6667, 0.8333, 0.435], ["N", 0.5, 0.0, 0.435], ["N", 0.6667, 0.3333, 0.435], ["N", 0.8333, 0.6667, 0.435], ["N", 0.8333, 0.1667, 0.435], ["Ga", 0.0, 0.5, 0.3916], ["Ga", 0.1667, 0.8333, 0.3916], ["Ga", 0.0, 0.0, 0.3916], ["Ga", 0.1667, 0.3333, 0.3916], ["Ga", 0.3333, 0.6667, 0.3916], ["Ga", 0.3333, 0.1667, 0.3916], ["Ga", 0.5, 0.5, 0.3916], ["Ga", 0.6667, 0.8333, 0.3916], ["Ga", 0.5, 0.0, 0.3916], ["Ga", 0.6667, 0.3333, 0.3916], ["Ga", 0.8333, 0.6667, 0.3916], ["Ga", 0.8333, 0.1667, 0.3916], ["N", 0.1667, 0.6667, 0.3774], ["N", 0.3333, 1.0, 0.3774], ["N", 0.1667, 0.1667, 0.3774], ["N", 0.3333, 0.5, 0.3774], ["N", 0.5, 0.8333, 0.3774], ["N", 0.5, 0.3333, 0.3774], ["N", 0.6667, 0.6667, 0.3774], ["N", 0.8333, 1.0, 0.3774], ["N", 0.6667, 0.1667, 0.3774], ["N", 0.8333, 0.5, 0.3774], ["N", 0.0, 0.8333, 0.3774], ["N", 1.0, 0.3333, 0.3774], ["H", 0.3333, 1.0, 0.3548], ["H", 0.1667, 0.1667, 0.3548], ["H", 0.3333, 0.5, 0.3548], ["H", 0.5, 0.8333, 0.3548], ["H", 0.6667, 0.6667, 0.3548], ["H", 0.6667, 0.1667, 0.3548], ["H", 0.8333, 0.5, 0.3548], ["H", 0.0, 0.8333, 0.3548], ["H", 1.0, 0.3333, 0.3548], ["Ga", 0.9991, 0.5047, 0.0036], ["Ga", 0.1646, 0.8338, 0.9986], ["Ga", 0.9903, 0.9942, 0.9974], ["Ga", 0.1617, 0.3331, 0.0023], ["Ga", 0.3331, 0.6696, 0.0007], ["Ga", 0.3267, 0.1653, 0.9986], ["Ga", 0.4932, 0.4951, 0.9984], ["Ga", 0.6598, 0.8348, 0.0021], ["Ga", 0.4973, 0.006, 0.0039], ["Ga", 0.6673, 0.3298, 0.9999], ["Ga", 0.822, 0.6627, 0.9959], ["Ga", 0.8319, 0.1674, 0.0064], ["N", 0.168, 0.6706, 0.0145], ["N", 0.3247, 0.0002, 0.0149], ["N", 0.1577, 0.1629, 0.0132], ["N", 0.33, 0.5001, 0.0137], ["N", 0.4953, 0.8356, 0.0155], ["N", 0.4968, 0.3299, 0.0131], ["N", 0.659, 0.6647, 0.0131], ["N", 0.8301, 0.9969, 0.015], ["N", 0.6666, 0.1691, 0.0173], ["N", 0.8304, 0.5039, 0.0137], ["N", 0.9926, 0.8284, 0.0115], ["N", 0.0002, 0.338, 0.0169], ["Ga", 0.1678, 0.6683, 0.0578], ["Ga", 0.3312, 0.0, 0.0577], ["Ga", 0.1654, 0.1652, 0.057], ["Ga", 0.3338, 0.5004, 0.0575], ["Ga", 0.4995, 0.8335, 0.0584], ["Ga", 0.4994, 0.3325, 0.0567], ["Ga", 0.6661, 0.6656, 0.0569], ["Ga", 0.8338, 0.9987, 0.0582], ["Ga", 0.6663, 0.1677, 0.0594], ["Ga", 0.8322, 0.501, 0.0573], ["Ga", 0.9986, 0.8321, 0.056], ["Ga", 0.0011, 0.3347, 0.0593], ["N", 0.0, 0.5, 0.0717], ["N", 0.1667, 0.8333, 0.0717], ["N", 0.0, 0.0, 0.0717], ["N", 0.1667, 0.3333, 0.0717], ["N", 0.3333, 0.6667, 0.0717], ["N", 0.3333, 0.1667, 0.0717], ["N", 0.5, 0.5, 0.0717], ["N", 0.6667, 0.8333, 0.0717], ["N", 0.5, 0.0, 0.0717], ["N", 0.6667, 0.3333, 0.0717], ["N", 0.8333, 0.6667, 0.0717], ["N", 0.8333, 0.1667, 0.0717], ["Ga", 0.0, 0.5, 0.1151], ["Ga", 0.1667, 0.8333, 0.1151], ["Ga", 0.0, 0.0, 0.1151], ["Ga", 0.1667, 0.3333, 0.1151], ["Ga", 0.3333, 0.6667, 0.1151], ["Ga", 0.3333, 0.1667, 0.1151], ["Ga", 0.5, 0.5, 0.1151], ["Ga", 0.6667, 0.8333, 0.1151], ["Ga", 0.5, 0.0, 0.1151], ["Ga", 0.6667, 0.3333, 0.1151], ["Ga", 0.8333, 0.6667, 0.1151], ["Ga", 0.8333, 0.1667, 0.1151], ["N", 0.1667, 0.6667, 0.1293], ["N", 0.3333, 1.0, 0.1293], ["N", 0.1667, 0.1667, 0.1293], ["N", 0.3333, 0.5, 0.1293], ["N", 0.5, 0.8333, 0.1293], ["N", 0.5, 0.3333, 0.1293], ["N", 0.6667, 0.6667, 0.1293], ["N", 0.8333, 1.0, 0.1293], ["N", 0.6667, 0.1667, 0.1293], ["N", 0.8333, 0.5, 0.1293], ["N", 0.0, 0.8333, 0.1293], ["N", 1.0, 0.3333, 0.1293], ["Ga", 0.1667, 0.6667, 0.1727], ["Ga", 0.3333, 1.0, 0.1727], ["Ga", 0.1667, 0.1667, 0.1727], ["Ga", 0.3333, 0.5, 0.1727], ["Ga", 0.5, 0.8333, 0.1727], ["Ga", 0.5, 0.3333, 0.1727], ["Ga", 0.6667, 0.6667, 0.1727], ["Ga", 0.8333, 1.0, 0.1727], ["Ga", 0.6667, 0.1667, 0.1727], ["Ga", 0.8333, 0.5, 0.1727], ["Ga", 0.0, 0.8333, 0.1727], ["Ga", 1.0, 0.3333, 0.1727], ["N", 0.0, 0.5, 0.1869], ["N", 0.1667, 0.8333, 0.1869], ["N", 0.0, 0.0, 0.1869], ["N", 0.1667, 0.3333, 0.1869], ["N", 0.3333, 0.6667, 0.1869], ["N", 0.3333, 0.1667, 0.1869], ["N", 0.5, 0.5, 0.1869], ["N", 0.6667, 0.8333, 0.1869], ["N", 0.5, 0.0, 0.1869], ["N", 0.6667, 0.3333, 0.1869], ["N", 0.8333, 0.6667, 0.1869], ["N", 0.8333, 0.1667, 0.1869], ["Ga", 0.0, 0.5, 0.2302], ["Ga", 0.1667, 0.8333, 0.2302], ["Ga", 0.0, 0.0, 0.2302], ["Ga", 0.1667, 0.3333, 0.2302], ["Ga", 0.3333, 0.6667, 0.2302], ["Ga", 0.3333, 0.1667, 0.2302], ["Ga", 0.5, 0.5, 0.2302], ["Ga", 0.6667, 0.8333, 0.2302], ["Ga", 0.5, 0.0, 0.2302], ["Ga", 0.6667, 0.3333, 0.2302], ["Ga", 0.8333, 0.6667, 0.2302], ["Ga", 0.8333, 0.1667, 0.2302], ["N", 0.1667, 0.6667, 0.2444], ["N", 0.3333, 1.0, 0.2444], ["N", 0.1667, 0.1667, 0.2444], ["N", 0.3333, 0.5, 0.2444], ["N", 0.5, 0.8333, 0.2444], ["N", 0.5, 0.3333, 0.2444], ["N", 0.6667, 0.6667, 0.2444], ["N", 0.8333, 1.0, 0.2444], ["N", 0.6667, 0.1667, 0.2444], ["N", 0.8333, 0.5, 0.2444], ["N", 0.0, 0.8333, 0.2444], ["N", 1.0, 0.3333, 0.2444], ["H", 0.3333, 1.0, 0.267], ["H", 0.1667, 0.1667, 0.267], ["H", 0.3333, 0.5, 0.267], ["H", 0.5, 0.8333, 0.267], ["H", 0.6667, 0.6667, 0.267], ["H", 0.6667, 0.1667, 0.267], ["H", 0.8333, 0.5, 0.267], ["H", 0.0, 0.8333, 0.267], ["H", 1.0, 0.3333, 0.267], ["O", 0.7548, 0.2996, 0.7106], ["O", 0.7219, 0.4411, 0.8911], ["Lu", 0.1763, 0.7793, 0.8042], ["Lu", 0.8175, 0.9817, 0.6964], ["O", 0.3426, 0.4763, 0.8458], ["Lu", 0.7892, 0.8217, 0.9286], ["O", 0.1672, 0.0215, 0.9012], ["O", 0.0279, 0.4671, 0.7296], ["O", 0.7689, 0.1936, 0.8721], ["O", 0.4802, 0.3178, 0.7808], ["O", 0.868, 0.8754, 0.7314], ["Lu", 0.5563, 0.2098, 0.6854], ["O", 0.4824, 0.4661, 0.8944], ["O", 0.6995, 0.5626, 0.724], ["O", 0.2681, 0.9882, 0.789], ["O", 0.8561, 0.2006, 0.9663], ["O", 0.3495, 0.1676, 0.6642], ["O", 0.8835, 0.6892, 0.6608], ["O", 0.0258, 0.4967, 0.9622], ["Lu", 0.3937, 0.7836, 0.8783], ["O", 0.8342, 0.1379, 0.7921], ["O", 0.5271, 0.7101, 0.914], ["O", 0.5756, 0.8648, 0.7924], ["O", 0.4593, 0.283, 0.7172], ["O", 0.8526, 0.0011, 0.8543], ["Lu", 0.2187, 0.5355, 0.7481], ["O", 0.5952, 0.2187, 0.8235], ["Lu", 0.4673, 0.8788, 0.7482], ["Lu", 0.5889, 0.2418, 0.8702], ["Lu", 0.1281, 0.143, 0.9308], ["O", 0.8931, 0.8957, 0.7994], ["O", 0.1684, 0.314, 0.9026], ["O", 0.303, 0.7317, 0.8365], ["Lu", 0.3658, 0.1695, 0.817], ["Si", 0.7457, 0.0346, 0.8742], ["O", 0.299, 0.7189, 0.7769], ["O", 0.826, 0.5812, 0.8406], ["O", 0.3673, 0.7185, 0.657], ["Lu", 0.6368, 0.0583, 0.811], ["Lu", 0.3424, 0.4925, 0.9241], ["O", 0.5639, 0.0875, 0.7693], ["O", 0.3543, 0.0675, 0.8593], ["Si", 0.8504, 0.5811, 0.8768], ["Lu", 0.8861, 0.5403, 0.7372], ["O", 0.0092, 0.9662, 0.6683], ["Lu", 0.7847, 0.199, 0.7483], ["Lu", 0.0536, 0.3986, 0.8808], ["O", 0.9885, 0.5751, 0.8864], ["O", 0.5585, 0.6293, 0.7752], ["Lu", 0.8383, 0.7894, 0.8421], ["Si", 0.0208, 0.8236, 0.6752], ["Lu", 0.6823, 0.1505, 0.9345], ["Si", 0.4949, 0.4963, 0.859], ["Si", 0.9879, 0.3389, 0.9516], ["Si", 0.2164, 0.3726, 0.8226], ["Lu", 0.3267, 0.848, 0.6837], ["Lu", 0.3973, 0.1278, 0.7504], ["Lu", 0.3459, 0.0113, 0.9339], ["O", 0.4092, 0.9939, 0.7193], ["Lu", 0.9708, 0.1044, 0.8155], ["O", 0.6965, 0.3366, 0.9599], ["Lu", 0.6806, 0.419, 0.8042], ["O", 0.528, 0.1931, 0.9144], ["O", 0.9583, 0.9774, 0.9559], ["O", 0.3367, 0.7, 0.7165], ["O", 0.7781, 0.6487, 0.955], ["O", 0.0719, 0.511, 0.6628], ["O", 0.3121, 0.4331, 0.7227], ["O", 0.503, 0.0165, 0.6625], ["O", 0.4676, 0.4657, 0.958], ["O", 0.0656, 0.3275, 0.8371], ["O", 0.5905, 0.9441, 0.8587], ["Lu", 0.1147, 0.6643, 0.9255], ["O", 0.5115, 0.0499, 0.9654], ["O", 0.1604, 0.8439, 0.6584], ["O", 0.827, 0.1394, 0.6633], ["O", 0.6913, 0.7996, 0.6667], ["O", 0.181, 0.8263, 0.9578], ["O", 0.9357, 0.1784, 0.7209], ["O", 0.602, 0.6535, 0.8466], ["O", 0.2022, 0.2195, 0.8178], ["O", 0.5144, 0.3743, 0.8438], ["O", 0.6657, 0.3971, 0.6603], ["O", 0.2511, 0.46, 0.7925], ["Si", 0.2029, 0.9494, 0.8734], ["O", 0.197, 0.0923, 0.7354], ["Lu", 0.6737, 0.5909, 0.6788], ["Lu", 0.4999, 0.4607, 0.7447], ["O", 0.794, 0.3936, 0.7719], ["O", 0.0864, 0.8718, 0.8477], ["O", 0.0414, 0.7825, 0.7088], ["O", 0.845, 0.7204, 0.8898], ["O", 0.2891, 0.1477, 0.958], ["Lu", 0.6196, 0.4368, 0.9329], ["Lu", 0.2505, 0.2241, 0.6969], ["Lu", 0.0468, 0.8919, 0.7483], ["O", 0.3636, 0.683, 0.959], ["O", 0.6725, 0.9516, 0.7335], ["O", 0.2317, 0.5888, 0.9024], ["O", 0.9272, 0.3226, 0.919], ["O", 0.4632, 0.5001, 0.6639], ["O", 0.1576, 0.3163, 0.6667], ["Lu", 0.946, 0.3247, 0.6888], ["O", 0.0109, 0.7032, 0.7719], ["Si", 0.5034, 0.797, 0.9403], ["O", 0.1301, 0.3293, 0.9599], ["Lu", 0.427, 0.6694, 0.808], ["Lu", 0.2979, 0.5355, 0.6801], ["Lu", 0.7264, 0.8363, 0.7657], ["O", 0.6447, 0.8534, 0.9608], ["O", 0.2427, 0.8468, 0.8939], ["O", 0.7641, 0.0005, 0.9084], ["O", 0.4785, 0.9081, 0.9216]]}, "structure_after_r2scan": {"lattice_angstrom": [[9.567, 5.524, 0.0], [-9.567, 5.524, 0.0], [0.0, 0.0, 45.12]], "sites_fractional": [["Ga", 0.0148, 0.5032, 0.6242], ["Ga", 0.1695, 0.8355, 0.6172], ["Ga", 0.0008, 0.9969, 0.6241], ["Ga", 0.1614, 0.3266, 0.6249], ["Ga", 0.3416, 0.6774, 0.6177], ["Ga", 0.3379, 0.1646, 0.6231], ["Ga", 0.489, 0.4924, 0.6227], ["Ga", 0.6702, 0.8269, 0.6253], ["Ga", 0.5078, 0.0039, 0.621], ["Ga", 0.6709, 0.3472, 0.6208], ["Ga", 0.8413, 0.6663, 0.6196], ["Ga", 0.8312, 0.1618, 0.6229], ["N", 0.1698, 0.6692, 0.606], ["N", 0.3381, 0.0013, 0.6066], ["N", 0.1674, 0.1635, 0.6099], ["N", 0.3266, 0.4977, 0.6082], ["N", 0.515, 0.8407, 0.6066], ["N", 0.4968, 0.3331, 0.6069], ["N", 0.6658, 0.6578, 0.609], ["N", 0.8352, 0.9954, 0.6092], ["N", 0.6718, 0.176, 0.6081], ["N", 0.847, 0.5035, 0.6077], ["N", 0.0015, 0.8364, 0.6064], ["N", 0.9999, 0.3293, 0.6087], ["Ga", 0.1658, 0.6657, 0.5635], ["Ga", 0.3349, 0.0015, 0.5639], ["Ga", 0.1666, 0.1663, 0.5656], ["Ga", 0.3318, 0.4983, 0.5647], ["Ga", 0.5035, 0.8355, 0.564], ["Ga", 0.4991, 0.3333, 0.5643], ["Ga", 0.6657, 0.6655, 0.5651], ["Ga", 0.8333, 0.9989, 0.5655], ["Ga", 0.668, 0.1684, 0.5648], ["Ga", 0.8358, 0.5001, 0.5645], ["Ga", 0.9997, 0.8346, 0.5635], ["Ga", 0.0001, 0.3328, 0.5654], ["N", 0.0, 0.5, 0.5501], ["N", 0.1667, 0.8333, 0.5501], ["N", 0.0, 0.0, 0.5501], ["N", 0.1667, 0.3333, 0.5501], ["N", 0.3333, 0.6667, 0.5501], ["N", 0.3333, 0.1667, 0.5501], ["N", 0.5, 0.5, 0.5501], ["N", 0.6667, 0.8333, 0.5501], ["N", 0.5, 0.0, 0.5501], ["N", 0.6667, 0.3333, 0.5501], ["N", 0.8333, 0.6667, 0.5501], ["N", 0.8333, 0.1667, 0.5501], ["Ga", 0.0, 0.5, 0.5067], ["Ga", 0.1667, 0.8333, 0.5067], ["Ga", 0.0, 0.0, 0.5067], ["Ga", 0.1667, 0.3333, 0.5067], ["Ga", 0.3333, 0.6667, 0.5067], ["Ga", 0.3333, 0.1667, 0.5067], ["Ga", 0.5, 0.5, 0.5067], ["Ga", 0.6667, 0.8333, 0.5067], ["Ga", 0.5, 0.0, 0.5067], ["Ga", 0.6667, 0.3333, 0.5067], ["Ga", 0.8333, 0.6667, 0.5067], ["Ga", 0.8333, 0.1667, 0.5067], ["N", 0.1667, 0.6667, 0.4925], ["N", 0.3333, 1.0, 0.4925], ["N", 0.1667, 0.1667, 0.4925], ["N", 0.3333, 0.5, 0.4925], ["N", 0.5, 0.8333, 0.4925], ["N", 0.5, 0.3333, 0.4925], ["N", 0.6667, 0.6667, 0.4925], ["N", 0.8333, 1.0, 0.4925], ["N", 0.6667, 0.1667, 0.4925], ["N", 0.8333, 0.5, 0.4925], ["N", 0.0, 0.8333, 0.4925], ["N", 1.0, 0.3333, 0.4925], ["Ga", 0.1667, 0.6667, 0.4492], ["Ga", 0.3333, 1.0, 0.4492], ["Ga", 0.1667, 0.1667, 0.4492], ["Ga", 0.3333, 0.5, 0.4492], ["Ga", 0.5, 0.8333, 0.4492], ["Ga", 0.5, 0.3333, 0.4492], ["Ga", 0.6667, 0.6667, 0.4492], ["Ga", 0.8333, 1.0, 0.4492], ["Ga", 0.6667, 0.1667, 0.4492], ["Ga", 0.8333, 0.5, 0.4492], ["Ga", 0.0, 0.8333, 0.4492], ["Ga", 1.0, 0.3333, 0.4492], ["N", 0.0, 0.5, 0.435], ["N", 0.1667, 0.8333, 0.435], ["N", 0.0, 0.0, 0.435], ["N", 0.1667, 0.3333, 0.435], ["N", 0.3333, 0.6667, 0.435], ["N", 0.3333, 0.1667, 0.435], ["N", 0.5, 0.5, 0.435], ["N", 0.6667, 0.8333, 0.435], ["N", 0.5, 0.0, 0.435], ["N", 0.6667, 0.3333, 0.435], ["N", 0.8333, 0.6667, 0.435], ["N", 0.8333, 0.1667, 0.435], ["Ga", 0.0, 0.5, 0.3916], ["Ga", 0.1667, 0.8333, 0.3916], ["Ga", 0.0, 0.0, 0.3916], ["Ga", 0.1667, 0.3333, 0.3916], ["Ga", 0.3333, 0.6667, 0.3916], ["Ga", 0.3333, 0.1667, 0.3916], ["Ga", 0.5, 0.5, 0.3916], ["Ga", 0.6667, 0.8333, 0.3916], ["Ga", 0.5, 0.0, 0.3916], ["Ga", 0.6667, 0.3333, 0.3916], ["Ga", 0.8333, 0.6667, 0.3916], ["Ga", 0.8333, 0.1667, 0.3916], ["N", 0.1667, 0.6667, 0.3774], ["N", 0.3333, 1.0, 0.3774], ["N", 0.1667, 0.1667, 0.3774], ["N", 0.3333, 0.5, 0.3774], ["N", 0.5, 0.8333, 0.3774], ["N", 0.5, 0.3333, 0.3774], ["N", 0.6667, 0.6667, 0.3774], ["N", 0.8333, 1.0, 0.3774], ["N", 0.6667, 0.1667, 0.3774], ["N", 0.8333, 0.5, 0.3774], ["N", 0.0, 0.8333, 0.3774], ["N", 1.0, 0.3333, 0.3774], ["H", 0.3333, 1.0, 0.3548], ["H", 0.1667, 0.1667, 0.3548], ["H", 0.3333, 0.5, 0.3548], ["H", 0.5, 0.8333, 0.3548], ["H", 0.6667, 0.6667, 0.3548], ["H", 0.6667, 0.1667, 0.3548], ["H", 0.8333, 0.5, 0.3548], ["H", 0.0, 0.8333, 0.3548], ["H", 1.0, 0.3333, 0.3548], ["Ga", 0.0002, 0.504, 0.0028], ["Ga", 0.1652, 0.8334, 0.9981], ["Ga", 0.9918, 0.9939, 0.9971], ["Ga", 0.1629, 0.3332, 0.0018], ["Ga", 0.3351, 0.6708, 0.0002], ["Ga", 0.3281, 0.1657, 0.9982], ["Ga", 0.4953, 0.4954, 0.9984], ["Ga", 0.6611, 0.8346, 0.0015], ["Ga", 0.499, 0.0063, 0.0031], ["Ga", 0.6695, 0.3295, 0.9992], ["Ga", 0.8234, 0.6616, 0.9956], ["Ga", 0.8322, 0.1666, 0.0053], ["N", 0.1689, 0.67, 0.0141], ["N", 0.3263, 0.0002, 0.0144], ["N", 0.1592, 0.1634, 0.013], ["N", 0.3312, 0.5006, 0.0135], ["N", 0.4971, 0.836, 0.0153], ["N", 0.4989, 0.33, 0.0129], ["N", 0.6609, 0.6653, 0.013], ["N", 0.8313, 0.9971, 0.0146], ["N", 0.6682, 0.169, 0.0169], ["N", 0.832, 0.5032, 0.0136], ["N", 0.9938, 0.8284, 0.0115], ["N", 0.0007, 0.3372, 0.0164], ["Ga", 0.1678, 0.6682, 0.0575], ["Ga", 0.3314, 0.0, 0.0574], ["Ga", 0.1655, 0.1653, 0.0569], ["Ga", 0.3338, 0.5005, 0.0573], ["Ga", 0.4997, 0.8337, 0.0581], ["Ga", 0.4997, 0.3324, 0.0566], ["Ga", 0.6663, 0.6658, 0.0567], ["Ga", 0.8338, 0.9988, 0.0579], ["Ga", 0.6665, 0.1677, 0.059], ["Ga", 0.8324, 0.5009, 0.0571], ["Ga", 0.9987, 0.832, 0.0559], ["Ga", 0.0009, 0.3345, 0.0589], ["N", 0.0, 0.5, 0.0717], ["N", 0.1667, 0.8333, 0.0717], ["N", 0.0, 0.0, 0.0717], ["N", 0.1667, 0.3333, 0.0717], ["N", 0.3333, 0.6667, 0.0717], ["N", 0.3333, 0.1667, 0.0717], ["N", 0.5, 0.5, 0.0717], ["N", 0.6667, 0.8333, 0.0717], ["N", 0.5, 0.0, 0.0717], ["N", 0.6667, 0.3333, 0.0717], ["N", 0.8333, 0.6667, 0.0717], ["N", 0.8333, 0.1667, 0.0717], ["Ga", 0.0, 0.5, 0.1151], ["Ga", 0.1667, 0.8333, 0.1151], ["Ga", 0.0, 0.0, 0.1151], ["Ga", 0.1667, 0.3333, 0.1151], ["Ga", 0.3333, 0.6667, 0.1151], ["Ga", 0.3333, 0.1667, 0.1151], ["Ga", 0.5, 0.5, 0.1151], ["Ga", 0.6667, 0.8333, 0.1151], ["Ga", 0.5, 0.0, 0.1151], ["Ga", 0.6667, 0.3333, 0.1151], ["Ga", 0.8333, 0.6667, 0.1151], ["Ga", 0.8333, 0.1667, 0.1151], ["N", 0.1667, 0.6667, 0.1293], ["N", 0.3333, 1.0, 0.1293], ["N", 0.1667, 0.1667, 0.1293], ["N", 0.3333, 0.5, 0.1293], ["N", 0.5, 0.8333, 0.1293], ["N", 0.5, 0.3333, 0.1293], ["N", 0.6667, 0.6667, 0.1293], ["N", 0.8333, 1.0, 0.1293], ["N", 0.6667, 0.1667, 0.1293], ["N", 0.8333, 0.5, 0.1293], ["N", 0.0, 0.8333, 0.1293], ["N", 1.0, 0.3333, 0.1293], ["Ga", 0.1667, 0.6667, 0.1727], ["Ga", 0.3333, 1.0, 0.1727], ["Ga", 0.1667, 0.1667, 0.1727], ["Ga", 0.3333, 0.5, 0.1727], ["Ga", 0.5, 0.8333, 0.1727], ["Ga", 0.5, 0.3333, 0.1727], ["Ga", 0.6667, 0.6667, 0.1727], ["Ga", 0.8333, 1.0, 0.1727], ["Ga", 0.6667, 0.1667, 0.1727], ["Ga", 0.8333, 0.5, 0.1727], ["Ga", 0.0, 0.8333, 0.1727], ["Ga", 1.0, 0.3333, 0.1727], ["N", 0.0, 0.5, 0.1869], ["N", 0.1667, 0.8333, 0.1869], ["N", 0.0, 0.0, 0.1869], ["N", 0.1667, 0.3333, 0.1869], ["N", 0.3333, 0.6667, 0.1869], ["N", 0.3333, 0.1667, 0.1869], ["N", 0.5, 0.5, 0.1869], ["N", 0.6667, 0.8333, 0.1869], ["N", 0.5, 0.0, 0.1869], ["N", 0.6667, 0.3333, 0.1869], ["N", 0.8333, 0.6667, 0.1869], ["N", 0.8333, 0.1667, 0.1869], ["Ga", 0.0, 0.5, 0.2302], ["Ga", 0.1667, 0.8333, 0.2302], ["Ga", 0.0, 0.0, 0.2302], ["Ga", 0.1667, 0.3333, 0.2302], ["Ga", 0.3333, 0.6667, 0.2302], ["Ga", 0.3333, 0.1667, 0.2302], ["Ga", 0.5, 0.5, 0.2302], ["Ga", 0.6667, 0.8333, 0.2302], ["Ga", 0.5, 0.0, 0.2302], ["Ga", 0.6667, 0.3333, 0.2302], ["Ga", 0.8333, 0.6667, 0.2302], ["Ga", 0.8333, 0.1667, 0.2302], ["N", 0.1667, 0.6667, 0.2444], ["N", 0.3333, 1.0, 0.2444], ["N", 0.1667, 0.1667, 0.2444], ["N", 0.3333, 0.5, 0.2444], ["N", 0.5, 0.8333, 0.2444], ["N", 0.5, 0.3333, 0.2444], ["N", 0.6667, 0.6667, 0.2444], ["N", 0.8333, 1.0, 0.2444], ["N", 0.6667, 0.1667, 0.2444], ["N", 0.8333, 0.5, 0.2444], ["N", 0.0, 0.8333, 0.2444], ["N", 1.0, 0.3333, 0.2444], ["H", 0.3333, 1.0, 0.267], ["H", 0.1667, 0.1667, 0.267], ["H", 0.3333, 0.5, 0.267], ["H", 0.5, 0.8333, 0.267], ["H", 0.6667, 0.6667, 0.267], ["H", 0.6667, 0.1667, 0.267], ["H", 0.8333, 0.5, 0.267], ["H", 0.0, 0.8333, 0.267], ["H", 1.0, 0.3333, 0.267], ["O", 0.7606, 0.3234, 0.7103], ["O", 0.7227, 0.4435, 0.8902], ["Lu", 0.1895, 0.7851, 0.8041], ["Lu", 0.8117, 0.9735, 0.6972], ["O", 0.3451, 0.48, 0.8473], ["Lu", 0.7958, 0.8182, 0.9287], ["O", 0.1653, 0.019, 0.9003], ["O", 0.0138, 0.454, 0.7354], ["O", 0.7385, 0.1683, 0.8766], ["O", 0.4685, 0.3069, 0.7804], ["O", 0.8998, 0.9113, 0.7331], ["Lu", 0.5649, 0.2139, 0.685], ["O", 0.483, 0.4638, 0.8957], ["O", 0.7015, 0.6001, 0.727], ["O", 0.2771, 0.9921, 0.7869], ["O", 0.8562, 0.1978, 0.965], ["O", 0.3564, 0.1702, 0.6636], ["O", 0.8793, 0.6861, 0.6616], ["O", 0.0246, 0.4941, 0.9613], ["Lu", 0.3963, 0.7794, 0.8788], ["O", 0.8419, 0.1673, 0.7945], ["O", 0.5213, 0.7067, 0.9133], ["O", 0.6007, 0.8601, 0.7887], ["O", 0.4787, 0.3024, 0.717], ["O", 0.8563, 0.0108, 0.8517], ["Lu", 0.2179, 0.5441, 0.7499], ["O", 0.5906, 0.2148, 0.8222], ["Lu", 0.4823, 0.8766, 0.7462], ["Lu", 0.5849, 0.2407, 0.8693], ["Lu", 0.1314, 0.142, 0.9304], ["O", 0.9054, 0.9009, 0.7983], ["O", 0.1768, 0.3147, 0.9019], ["O", 0.3132, 0.7335, 0.8361], ["Lu", 0.3641, 0.1667, 0.817], ["Si", 0.7393, 0.02, 0.8735], ["O", 0.3203, 0.73, 0.7775], ["O", 0.8288, 0.5879, 0.8403], ["O", 0.364, 0.7191, 0.6569], ["Lu", 0.6384, 0.0554, 0.8092], ["Lu", 0.3445, 0.4929, 0.9253], ["O", 0.5862, 0.09, 0.7659], ["O", 0.3572, 0.0649, 0.8593], ["Si", 0.8527, 0.5833, 0.8763], ["Lu", 0.8947, 0.5642, 0.7366], ["O", 0.0028, 0.9624, 0.6677], ["Lu", 0.8055, 0.2495, 0.7526], ["Lu", 0.0688, 0.4041, 0.8805], ["O", 0.9903, 0.5747, 0.8853], ["O", 0.6035, 0.5981, 0.7861], ["Lu", 0.8447, 0.7958, 0.8411], ["Si", 0.0168, 0.8231, 0.6756], ["Lu", 0.6854, 0.1509, 0.9319], ["Si", 0.4965, 0.4984, 0.8607], ["Si", 0.9887, 0.3367, 0.9507], ["Si", 0.2257, 0.3805, 0.8224], ["Lu", 0.3298, 0.8556, 0.6832], ["Lu", 0.4155, 0.1338, 0.7495], ["Lu", 0.3496, 0.0108, 0.9337], ["O", 0.4335, 0.0053, 0.7173], ["Lu", 0.9729, 0.11, 0.8131], ["O", 0.7002, 0.3337, 0.9593], ["Lu", 0.6676, 0.4439, 0.8046], ["O", 0.5265, 0.1975, 0.9145], ["O", 0.9625, 0.9769, 0.9557], ["O", 0.3144, 0.699, 0.7162], ["O", 0.7823, 0.6436, 0.9548], ["O", 0.0677, 0.5063, 0.6634], ["O", 0.3171, 0.4457, 0.7245], ["O", 0.5064, 0.0204, 0.6609], ["O", 0.4709, 0.4663, 0.9583], ["O", 0.0741, 0.3432, 0.8352], ["O", 0.5913, 0.9229, 0.8557], ["Lu", 0.1116, 0.6629, 0.9251], ["O", 0.5145, 0.046, 0.9644], ["O", 0.1566, 0.843, 0.6586], ["O", 0.8265, 0.1412, 0.6633], ["O", 0.6941, 0.7975, 0.6648], ["O", 0.1803, 0.8263, 0.9573], ["O", 0.8939, 0.165, 0.7228], ["O", 0.6045, 0.656, 0.8488], ["O", 0.2049, 0.2252, 0.8171], ["O", 0.5112, 0.3755, 0.8441], ["O", 0.6621, 0.402, 0.6593], ["O", 0.2772, 0.473, 0.7924], ["Si", 0.2057, 0.9476, 0.8733], ["O", 0.2193, 0.0983, 0.7317], ["Lu", 0.667, 0.5931, 0.6799], ["Lu", 0.4989, 0.461, 0.7473], ["O", 0.782, 0.4252, 0.7708], ["O", 0.0939, 0.8728, 0.8465], ["O", 0.0368, 0.7848, 0.7094], ["O", 0.8538, 0.7249, 0.8895], ["O", 0.292, 0.1474, 0.9576], ["Lu", 0.6175, 0.4297, 0.9325], ["Lu", 0.2722, 0.2413, 0.6958], ["Lu", 0.0693, 0.9113, 0.75], ["O", 0.3666, 0.6883, 0.9585], ["O", 0.6353, 0.8508, 0.7268], ["O", 0.2323, 0.5882, 0.9029], ["O", 0.9337, 0.3197, 0.9175], ["O", 0.4568, 0.4981, 0.664], ["O", 0.1587, 0.3169, 0.6671], ["Lu", 0.9378, 0.3206, 0.6901], ["O", 0.0327, 0.7139, 0.7704], ["Si", 0.5078, 0.7995, 0.9397], ["O", 0.1322, 0.3295, 0.9592], ["Lu", 0.4489, 0.6796, 0.8106], ["Lu", 0.2916, 0.539, 0.6811], ["Lu", 0.732, 0.7986, 0.7618], ["O", 0.6482, 0.8505, 0.96], ["O", 0.2456, 0.846, 0.8938], ["O", 0.7693, 0.9823, 0.9063], ["O", 0.4902, 0.9146, 0.9201]]}, "definitions": "The barrier for holes is the channel's valence edge less the insulator's, and that for electrons is the insulator's conduction edge less the channel's. By our own rule, the glass's valence edge passes over one filled level for every 20 anions, which in oxides usually puts it 0.2 to 0.7 eV under the highest, and with nitrogen can put it further. Its conduction edge passes over up to as many empty levels that are spread over fewer than ten atoms.", "run_times": ["r²SCAN and HSE06 on the channel's crystal (4 atoms): 11 s on 16 vCPUs (Intel Xeon).", "melt, quench and vibrations of the glass with PET-MAD, 6 runs (104 atoms): 1,004 to 2,505 s each on 4 vCPUs (AMD EPYC, Intel Xeon).", "r²SCAN relaxation of the glass in the DFT code, 6 runs (104 atoms): 158 to 762 s each on 16 vCPUs (AMD EPYC, Intel Xeon).", "levels of the glass in the DFT code, once with HSE06 and twice with dielectric-dependent PBE0, 6 runs (104 atoms): 435 to 1,070 s each on 16 vCPUs (AMD EPYC, Intel Xeon).", "melt and quench of the insulator on the channel with PET-MAD, 10 runs (281 atoms): 891 to 1,695 s each on 16 vCPUs (AMD EPYC, Intel Xeon).", "r²SCAN relaxation of the stack in the DFT code, 10 runs (371 atoms): 471 to 1,704 s each on 16 vCPUs (Intel Xeon)."]}